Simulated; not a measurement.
{"formula": "CrAsP", "space_group": "C2/m", "property": "relaxed structure and formation energy", "method": {"name": "r²SCAN", "program": "dft", "known_error": "On magnetic metals in our tests, it missed measured formation enthalpies by 0.08 eV per atom and volumes by 2% on average. Its competing phases and elements may have used any of our builds. Put on one zero, their energies agreed within 0.13 meV per atom in nine of ten, but about one magnetic run in fifty ended in another state."}, "notes": ["A learned potential took the relaxation's first steps, and DFT finished it. No distortion of lower symmetry was looked for, except any that an order of spins or orbitals brings, so the crystal may be unstable against one.", "The hull is built from a list of measured and predicted phases of these elements, in the same method. Most of those were relaxed by a learned potential and then loosely by DFT, which in a few left the potential's cell as it was.", "In our tests the cohesive energies of 22 transition metals missed by 0.4 eV per atom on average, and a compound carries its elements' errors in proportion.", "The states at the Fermi level are averaged over about 0.1 eV.", "Our list of phases has no other structure of this formula, so none was compared.", "r²SCAN puts the magnetic metals Cr, Fe and Co too low in energy beside many of their compounds, so one that has been made can seem unstable, most of all where that element is among its competing phases. In our tests, the formation energies of CoSb, Co₂P, Zr₂Co, HfCo₂, FeGe, FeSi and Cr₃Si lay about 0.1 to 0.2 eV per atom above measured ones, but those of Pt's alloys with Cr or Fe (CrPt₃, FePt, FePt₃ and Fe₃Pt) lay about as far below.", "r²SCAN can give a metal moments that are too large, or that the real one lacks, and can choose the wrong order."], "structure": {"cell": {"a": 8.584, "b": 3.302, "c": 7.206, "beta": 121.24}, "sites": [["Cr", "4i", 0.1653, 0, 0.2141], ["As", "4i", 0.4056, 0, 0.1041], ["P", "4i", 0.1424, 0, 0.5316]], "relaxed_in": "r²SCAN", "before_relaxation": {"source": "a calculated one from the Open Quantum Materials Database", "space_group": "C2/m", "cell": {"a": 8.518, "b": 3.118, "c": 7.245, "beta": 120.17}, "sites": [["Cr", "4i", 0.1624, 0, 0.2133], ["As", "4i", 0.4058, 0, 0.1136], ["P", "4i", 0.1444, 0, 0.5284]]}}, "values": {"formation_energy_eV_per_atom": -0.201, "energy_above_hull_meV_per_atom": 180, "cohesive_energy_eV_per_atom": 3.45, "band_gap_eV": 0.0, "states_at_fermi_level_per_eV_per_atom": 0.33, "unenhanced_sommerfeld_coefficient_mJ_per_K2_per_mol_of_atoms": 0.79, "density_g_per_cm3": 6.01, "volume_Å3_per_atom": 14.55, "magnetic_order": "antiferromagnetic", "kind_of_order_is_decided_in_this_method": true, "net_moment_μB_per_formula_unit": 0.0, "dimensions_of_bonding": 3, "is_polar": false, "nearest_neighbours_Å": {"P–P": 2.24, "Cr–P": 2.38, "Cr–As": 2.55}, "neighbours": {"Cr": "3 P (2 at 2.38 and 1 at 2.40 Å), 5 As (2 at 2.55, 1 at 2.56 and 2 at 2.63 Å) and 1 Cr at 2.91 Å", "As": "5 Cr (2 at 2.55, 1 at 2.56 and 2 at 2.63 Å) and 3 As (1 at 2.72 and 2 at 2.82 Å)", "P": "3 P (1 at 2.24 and 2 at 2.69 Å) and 3 Cr (2 at 2.38 and 1 at 2.40 Å)"}, "lowest_mixture_of_other_formulas": [{"formula": "CrP", "space_group": "Pnma", "share_of_atoms": 0.667, "formation_energy_eV_per_atom": -0.571, "structure_is_from": "the Materials Project"}, {"formula": "As", "share_of_atoms": 0.333}], "energy_above_that_mixture_meV_per_atom": 180}, "notes_on_the_results": {"notes": ["Through its 5 As and 3 P, Cr shares faces with 3 Cr, edges with 6 Cr, and corners with 4 Cr.", "The formation energy is relative to antiferromagnetic bcc Cr, black As (not its usual form) and black P (measured enthalpies usually start from red P or else from white P, which lies higher)."]}, "run_times": {"relaxation_and_ground_state": ["The learned potential PET-OMat, first guess at the structure, which DFT may not use (6 atoms): 9 s on 4 vCPUs (AMD EPYC).", "r²SCAN single point, 16 runs (6 atoms): from 8 s (480 k-points, light settings) to 23 s (432 k-points, spin-polarised, light settings) on 4 vCPUs, summing to 3.7 min.", "r²SCAN single point, 23 runs: from 5 s (12 atoms, 192 k-points, spin-polarised, light settings) to 36 s (12 atoms, 640 k-points, spin-polarised) on 16 vCPUs, summing to 4.5 min.", "r²SCAN relaxation, 7 runs: from 9 s (6 atoms, 480 k-points, spin-polarised, 3 steps) to 30 s (12 atoms, 240 k-points, spin-polarised, 8 steps) on 16 vCPUs, summing to 2.0 min.", "r²SCAN single point with band energies (12 atoms, 576 k-points, bands at 348 k-points, spin-polarised): 26 s on 16 vCPUs (AMD EPYC).", "Together these used 2.1 vCPU-hours."]}}